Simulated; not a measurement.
{"formula": "CoRuIr4", "space_group": "Cmc2_1", "property": "orbital make-up of the electronic states", "method": {"name": "r²SCAN, with Löwdin's projections of the states", "program": "our DFT code", "known_error": "In our tests on 61 crystals, our DFT code and VASP agreed within 0.05 eV on a centre and 1 point on a share nine times in ten, but another choice of orbitals often changes a share by 10 to 60% of itself, and typically moves a centre by 0.1 eV, or by 0.3 for an early metal's d and 0.7 for a metal's p."}, "notes": ["Our DFT code projects the states on free atoms' orbitals, made orthogonal by Löwdin's method, and our own script averages over energy, so counts and shares are approximate.", "A shell's centre is the mean energy of the middle 80% of its filled states, over all its element's atoms, and its marks are the means around their 10% and 90% points. Its count includes its share of the bonds, so a formally empty shell has one too.", "Energies are from the Fermi level, and states are counted down to −12 eV. A shell may have gaps between its marks, so its centre is a mean and needn't be a level. Weight in a distant band can pull a mark far out, and the centre too.", "Densities of states are of both spins, and are converged to about 5%, except beside narrow peaks and in dips. Those at the Fermi level are averaged over about 0.1 eV, so beside a steep edge they take in its tail.", "The rest of the states lies in shells that aren't named, such as most elements' outer s, or in no orbital, as between the atoms. Most metals' empty p shells aren't projected on, so their neighbours' counts and shares take in part of that weight.", "These states are calculated without spin–orbit coupling, which would split Ir 5d.", "The remaining notes are on the crystal's structure and ground state.", "r²SCAN puts the magnetic metals Cr, Fe and Co too low in energy beside many of their compounds, so one that has been made can seem unstable, most of all where that element is among its competing phases.", "r²SCAN can give a metal moments that are too large, or that the real one lacks, and can choose the wrong order."], "structure": {"cell": {"a": 3.787, "b": 11.379, "c": 7.579}, "sites": [["Co", "4a", 0, 0.1647, 0], ["Ru", "4a", 0, 0.3322, 0.2493], ["Ir", "4a", 0, 0.0018, 0.7503], ["Ir", "4a", 0, 0.1669, 0.5003], ["Ir", "4a", 0, 0.3307, 0.7486], ["Ir", "4a", 0, 0.4984, 0.4989]], "relaxed_in": "r²SCAN", "starting_structure": "a calculated one from the Alexandria database"}, "values": {"filled_shells": {"Co 3d": {"electrons_per_atom": 7.7, "centre_eV": -2.54, "lower_mark_eV": -5.0, "upper_mark_eV": -0.6}, "Ru 4d": {"electrons_per_atom": 7.2, "centre_eV": -3.22, "lower_mark_eV": -6.3, "upper_mark_eV": -0.7}, "Ir 5d": {"electrons_per_atom": 7.8, "centre_eV": -3.89, "lower_mark_eV": -6.7, "upper_mark_eV": -0.9}}, "states_at_the_fermi_level_per_eV_per_atom": 0.86, "mean_states_per_eV_per_atom_in_ranges_from_the_fermi_level": {"−1.5 to 0 eV": 1.09, "−0.3 to 0 eV": 0.88, "0 to 0.3 eV": 0.88, "0 to 1.5 eV": 1.09}, "shares_at_the_fermi_level_percent": {"Ir 5d": 58, "Ru 4d": 19, "Co 3d": 17, "the rest": 6}, "states_at_the_fermi_level_per_eV_per_atom_of_its_element": {"Co 3d": 0.87, "Ru 4d": 0.98, "Ir 5d": 0.74}}, "ground_state": {"method": "r²SCAN", "program": "our DFT code", "energy_above_hull_meV_per_atom": 56, "magnetic_order": "antiferromagnetic"}, "notes_on_the_results": {"notes": ["Within 1.5 eV of the Fermi level the density of states, per eV and atom and averaged over about 0.1 eV, is highest (1.40) at +1.15 eV. Within 1.5 eV of the Fermi level it is lowest (0.78) at the upper end of that range."]}, "run_times": {"this_property": ["Our DFT code, r²SCAN single point with density of states (24 atoms, 135 k-points, 918-point k-mesh for the density of states, spin-polarised): 3.4 min on 16 vCPUs (AMD EPYC)."]}}